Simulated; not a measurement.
{"formula": "LaYMg4", "space_group": "F-43m", "property": "Bader charges", "method": {"name": "r²SCAN, with Bader's analysis of the density", "program": "our DFT code", "known_error": "In our tests on over 100 crystals, our DFT code's and VASP's mean charges of an element differed by 0.01 e in the median, and by about 0.3 e at most, in perchlorates, where our DFT code's match a calculation with all the electrons."}, "notes": ["A Bader charge is not an oxidation state: in a salt it's usually smaller, and in an alloy it also counts how the atoms share the space.", "Our own script averages the atoms' charges, and gives any maximum of the density on a bond between two like atoms of a non-metal or metalloid to those atoms.", "Electrons between the atoms, as in an electride, count as an atom's unless the density has a maximum there."], "values": {"mean_charges_e": {"La": 0.8, "Y": 1.09, "Mg": -0.47}, "mean_basin_volumes_Å3": {"La": 31.3, "Y": 24.5, "Mg": 26.8}}, "structure": {"cell": {"a": 8.669}, "sites": [["La", "4a", 0, 0, 0], ["Y", "4c", 0.25, 0.25, 0.25], ["Mg", "16e", 0.6246, 0.6246, 0.6246]], "relaxed_in": "r²SCAN", "starting_structure": "a calculated one from the Materials Project"}, "ground_state": {"method": "r²SCAN", "program": "our DFT code", "energy_above_hull_meV_per_atom": 15, "magnetic_order": "none"}, "run_times": {"this_property": ["Our DFT code, r²SCAN single point with Bader charges (6 atoms, 8×8×8 k-mesh): 12 s on 4 vCPUs (AMD EPYC)."]}}